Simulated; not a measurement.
{"formula": "Ba3InGe", "space_group": "Fmmm", "property": "magnetic ground state among collinear orders", "method": {"name": "r²SCAN", "program": "dft", "known_error": "On metals with no moment on V to Ni or in an f shell in our tests, it told rightly whether a magnet has a net moment or is an antiferromagnet in 4 of 7, gave moments to 7 of 18 that have no magnetic order, and made weak magnets' moments several times too large. Its competing phases and elements may have used any of our builds. Put on one zero, their energies agreed within 0.13 meV per atom in nine of ten, but about one magnetic run in fifty ended in another state."}, "notes": ["The polarisation is averaged over about 0.1 eV.", "This is the lowest state found from two collinear starts."], "caution": "Some of these results are doubtful; see the notes after them.", "values": {"magnetic_order": "ferromagnetic", "kind_of_order_is_decided_in_this_method": false, "net_moment_μB_per_formula_unit": 0.25, "magnetisation_T": 0.015, "spin_polarisation_at_fermi_level_percent": 11}, "structure": {"cell": {"a": 7.833, "b": 10.863, "c": 18.483}, "sites": [["Ba", "8i", 0, 0, 0.2003], ["Ba", "16m", 0, 0.1967, 0.3968], ["In", "8g", 0.1791, 0, 0], ["Ge", "8f", 0.25, 0.25, 0.25]], "relaxed_in": "r²SCAN", "starting_structure": "a calculated one from the Alexandria database"}, "ground_state": {"method": "r²SCAN", "program": "dft", "energy_above_hull_meV_per_atom": 64}, "notes_on_the_results": {"notes": ["The magnetic order is undecided, since no order with opposed spins was tried. The values are for parallel spins. The moment lies between the atoms. DFT often gives a metal weak moments that the real one lacks, so this one's may not be real."]}}